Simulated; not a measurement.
{"formula": "MnO2", "space_group": "C2/m", "property": "phonon spectrum", "method": {"name": "harmonic phonons by finite displacements in r²SCAN+U", "program": "The DFT code for the forces and phonopy 4.13 for the interpolation, with our own scripts for the force constants and sums", "known_error": "In our tests of r²SCAN on magnetic insulators, mostly with a U, the highest optical frequency at Γ, without any longitudinal shift, was typically 1% from the measured one and at worst 35% (17 crystals), and the entropy, which lacks the spins' part, up to 22% too low (4)."}, "notes": ["The force constants are from frozen waves at 14 distinct wavevectors, on a superlattice that is at least 10 Å across.", "The LO–TO splitting is from Born charges and ε∞ found by perturbation theory with PBEsol+U, on the crystal as relaxed in PBEsol+U, with a U of 3.9 eV on Mn, so the longitudinal modes and the highest frequency are less sure than the rest.", "The sums over the modes are given whether or not the crystal survives to each temperature, and leave out anharmonicity, thermal expansion and the spins' part.", "The forces are those of its calculated ferrimagnetic order at 0 K.", "An instability between the calculated wavevectors could be missed, as could a weak one to a uniform strain.", "The Debye temperature is that of a Debye spectrum with the same mean frequency, and can lie far from the usual one, which rests on the sound waves.", "The dispersion's lines are in the reciprocal axes of the conventional cell, and run from Γ up to the wave that doubles the primitive cell. A point with * is interpolated, which is least sure for the lowest branches, and can make a real mode imaginary. At ζ = 0 the longitudinal modes have their shift for that direction.", "Wavevectors q are in the reciprocal axes of the conventional cell.", "The remaining notes are on the crystal's structure and ground state.", "In our tests on oxides, the gap in r²SCAN with a U missed measured ones by 0.5 eV on average, and was about as often too wide as too narrow.", "r²SCAN+U can choose the wrong magnetic order, or give one to a crystal that really has none."], "values": {"has_imaginary_modes": false, "highest_frequency_cm-1": 810, "optical_frequencies_at_gamma_cm-1": [134, 211, 232, 272, 285, 329, 356, 360, 384, 420, 482, 512, 516, 518, 541, 546, 551, 563, 592, 612, 658, 694, 722, 806], "frequencies_at_zone_boundary_cm-1": {"q = (1, 0, 0)": [73, 127, 131, 150, 190, 197, 219, 252, 323, 345, 400, 412, 430, 483, 509, 532, 535, 545, 546, 564, 565, 611, 656, 661, 697, 804, 808], "q = (1, 0, 1/2)": [105, 126, 130, 177, 225, 231, 258, 262, 290, 353, 362, 400, 417, 490, 512, 513, 516, 542, 547, 552, 556, 597, 616, 663, 726, 762, 792], "q = (0, 0, 1/2)": [130, 158, 176, 176, 200, 229, 232, 257, 290, 336, 339, 416, 433, 490, 512, 521, 535, 547, 549, 550, 562, 598, 615, 659, 723, 778, 798], "q = (1/2, 1/2, 1/2)": [212, 214, 232, 268, 290, 293, 300, 318, 319, 322, 421, 424, 450, 495, 508, 511, 522, 550, 553, 582, 586, 598, 608, 647, 655, 706, 725], "q = (1/2, 1/2, 0)": [240, 245, 246, 262, 285, 291, 296, 301, 316, 336, 422, 426, 443, 492, 502, 514, 521, 549, 554, 571, 587, 589, 618, 644, 655, 702, 727]}, "dispersion_cm-1": {"(ζ, 0, 0)": {"ζ = 0": [0, 0, 0, 134, 211, 232, 273, 285, 332, 357, 360, 415, 420, 482, 512, 518, 541, 545, 551, 563, 567, 612, 648, 659, 694, 787, 806], "ζ = 1/2": [45, 67, 99, 147, 181, 230, 245, 283, 314, 349, 388, 413, 426, 483, 510, 524, 540, 545, 548, 564, 567, 612, 655, 662, 696, 805, 807], "ζ = 1": [73, 127, 131, 150, 190, 197, 219, 252, 323, 345, 400, 412, 430, 483, 509, 532, 535, 545, 546, 564, 565, 611, 656, 661, 697, 804, 808]}, "(0, ζ, 0)": {"ζ = 0": [0, 0, 0, 134, 211, 232, 272, 285, 329, 356, 360, 384, 420, 490, 516, 518, 541, 545, 551, 560, 592, 612, 658, 694, 696, 722, 806], "ζ = 1/2": [243, 244, 247, 268, 270, 296, 298, 300, 318, 335, 422, 426, 445, 485, 503, 513, 534, 538, 559, 569, 587, 589, 618, 641, 661, 698, 728], "ζ = 1": [73, 127, 131, 150, 190, 197, 219, 252, 323, 345, 400, 412, 430, 483, 509, 532, 535, 545, 546, 564, 565, 611, 656, 661, 697, 804, 808]}, "(0, 0, ζ)": {"ζ = 0": [0, 0, 0, 134, 211, 232, 272, 285, 336, 357, 360, 399, 420, 482, 512, 518, 535, 541, 545, 551, 563, 592, 612, 694, 719, 763, 806], "ζ = 1/4*": [75, 82, 118, 184, 202, 231, 241, 283, 319, 324, 365, 417, 420, 480, 503, 525, 539, 539, 549, 552, 567, 595, 613, 678, 722, 768, 805], "ζ = 1/2": [130, 158, 176, 176, 200, 229, 232, 257, 290, 336, 339, 416, 433, 490, 512, 521, 535, 547, 549, 550, 562, 598, 615, 659, 723, 778, 798]}}, "density_of_states": {"bin_width_cm-1": 50, "percent_of_modes": [0, 1, 3, 5, 9, 8, 10, 6, 6, 4, 15, 13, 6, 5, 5, 3, 0]}, "mean_frequency_cm-1": 447, "mean_frequency_by_element_cm-1": {"Mn": 340, "O": 501}, "debye_temperature_of_the_mean_frequency_K": 858, "widest_gap_cm-1": 25, "branch_groups": [{"branches": 13, "range_cm-1": [0, 450], "kinetic_energy_percent": {"Mn": 56, "O": 44}}, {"branches": 14, "range_cm-1": [475, 810], "kinetic_energy_percent": {"O": 87, "Mn": 13}}], "zero_point_energy_meV_per_atom": 83.2, "vibrational_free_energy_meV_per_atom": {"50 K": 83, "100 K": 83, "200 K": 78, "298 K": 68, "600 K": 4, "1000 K": -135}, "vibrational_entropy_J_per_K_mol_atoms": {"50 K": 0.3, "100 K": 1.8, "200 K": 7.1, "298 K": 12.9, "600 K": 27.0, "1000 K": 38.9}, "isochoric_heat_capacity_J_per_K_mol_atoms": {"50 K": 0.8, "100 K": 4.2, "200 K": 11.9, "298 K": 17.0, "600 K": 22.4, "1000 K": 24.0}, "isochoric_specific_heat_at_298_K_J_per_g_K": 0.586, "mean_on_site_force_constant_N_per_m": {"Mn": 446, "O": 263}, "rms_displacement_along_one_axis_at_298_K_Å": {"Mn": 0.052, "O": 0.066}, "rms_displacement_along_one_axis_at_0_K_Å": {"Mn": 0.034, "O": 0.05}, "rms_displacement_by_axis_at_298_K_Å": {"Mn": {"a": 0.051, "b": 0.048, "c": 0.057}, "O": {"a": 0.068, "b": 0.06, "c": 0.07}}}, "measured": ["Measured on MnO2 (rutile, P42/mnm): heat capacity 54.02 J/(mol K) (298 K).", "Measured on MnO2 (β, P42/mnm): heat capacity 54 J/(mol K) (298 K).", "Measured on MnO2 (phase not stated): heat capacity 54.4 J/(mol K) (298 K).", "Measured on MnO2 (lambda, delithiated spinel, Fd-3m): highest zone-centre phonon 640 cm⁻¹ (powder, ex situ Raman mapping).", "Measured on MnO2 (Braunstein): standard entropy 53 J/(mol K), or 17.7 J/(K·mol of atoms) (298 K).", "Measured on MnO2 (pyrolusite, P42/mnm): standard entropy 53.05 J/(mol K) (298 K).", "Measured on MnO2 (P42/mnm): standard entropy 53.1 J/(mol K) (298.15 K, evaluated compilation)."], "structure": {"cell": {"a": 13.619, "b": 2.87, "c": 4.467, "beta": 92.57}, "sites": [["Mn", "2a", 0, 0, 0], ["Mn", "4i", 0.3412, 0, 0.4788], ["O", "4i", 0.0994, 0, 0.3104], ["O", "4i", 0.2281, 0, 0.7148], ["O", "4i", 0.4378, 0, 0.1873]], "relaxed_in": "r²SCAN+U (U = 1.7 eV on Mn)", "starting_structure": "a calculated one from the Materials Project"}, "ground_state": {"method": "r²SCAN+U", "program": "dft", "energy_above_hull_meV_per_atom": 0, "magnetic_order": "ferrimagnetic"}, "notes_on_the_results": {"notes": ["The optical frequencies at Γ are without the shift of the longitudinal modes, which takes none above the highest.", "The zone's boundary is listed only where a wave doubles the cell. The softest mode there has 58% of its kinetic energy on Mn and 42% on O, and moves the atoms mostly along c. O moves furthest."]}, "run_times": {"this_property": ["r²SCAN+U single point (9 atoms, 288 k-points, spin-polarised): 18 s on 4 vCPUs (AMD EPYC).", "r²SCAN+U single point, 168 runs (spin-polarised): from 12 s (9 atoms, 288 k-points) to 92 s (36 atoms, 72 k-points) on 16 vCPUs (AMD EPYC), summing to 2.3 h.", "PBEsol+U single point, 3 runs (9 atoms, spin-polarised): from 8 s (135 k-points) to 20 s (450 k-points) on 4 vCPUs (AMD EPYC), summing to 46 s.", "PBEsol+U relaxation (9 atoms, 240 k-points, spin-polarised, 5 steps): 7 s on 16 vCPUs (AMD EPYC).", "PBEsol+U single point with band energies (9 atoms, 450 k-points, bands at 349 k-points, spin-polarised): 13 s on 16 vCPUs (AMD EPYC).", "PBEsol+U single point with band energies (9 atoms, 450 k-points, bands at 22 k-points, spin-polarised): 21 s on 4 vCPUs (AMD EPYC).", "PBEsol+U DFPT permittivity and Born charges with their ground state (9 atoms, 288 k-points, 288-point k-mesh for the field's response in a reduced basis, 768-point k-mesh for the sum of the electric susceptibility, spin-polarised): 3.0 min on 16 vCPUs (AMD EPYC).", "phonopy, phonon spectrum and thermal properties from given force constants (9 atoms): 7 s on 4 vCPUs (AMD EPYC).", "phonopy, phonon density of states from given force constants (9 atoms): 4 s on 4 vCPUs (AMD EPYC).", "phonopy, phonon dispersion from given force constants (9 atoms): 2 s on 4 vCPUs (AMD EPYC).", "Together these used 37 vCPU-hours."]}}